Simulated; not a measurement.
{"subject": "Segregation of F as an interstitial to the coincidence interface of Al3Sc(111) with two sheets of graphene", "series": ["Guests as interstitials at the coincidence interface of Al3Sc(111) with two sheets of graphene, in which the guest changes", "F as an interstitial at the interfaces of Al3Sc (L12), in which the other material or the faces that meet changes"], "method": "Plane-wave PAW r²SCAN+rVV10, at a cutoff of 570 eV, with no spin–orbit coupling, zero-point energy or entropy. The periodic cell has 136 sites and one guest for every 0.87 nm² of the interface, 10.0 Å from its images. Its size is fixed, and its second interface, whose atoms are held, is 15.6 Å away across the Al3Sc. The learned potential PET-MAD proposed forms at the interface from 66 starts. r²SCAN+rVV10 relaxed 12 of those forms, mostly the likeliest to be lowest. The perfect crystal, in a cell of 108 sites, was searched likewise. Throughout, the perfect crystal included, the guest is an added atom. It may prefer another sort of site, which isn't compared here. A guest beside a vacancy wasn't tried, and a large one may lie lower there. Nor was it tried on the sites of the C or inside that, where it may lie lower. Relaxations ran to 0.015 eV/Å, looser than the program's default, on 4 k-points with a Gaussian smearing of 0.25 eV. Each energy is a single point on 28 k-points, at a smearing of 0.15 eV, with a search for lower electronic states, extrapolated to no smearing. In those the program solves a few k-points and interpolates to the rest, which isn't its default, and the search's trials take a coarser mesh. The other cells' meshes are about as dense. The other methods are such single points on r²SCAN+rVV10's lowest structures, scaled to their own volume of Al3Sc: rev-vdW-DF2 (510 eV, lengths × 1.0035) and RPBE+D4 (510 eV, lengths × 0.9961). Neighbours are an element's atoms up to 1.25 times as far as its nearest. A segregation energy is a form's energy less that of the guest's lowest form in the perfect crystal, so a negative one means that the interface binds it. Whether the guest would dissolve or precipitate isn't tested.", "known_errors": "In our tests on 6 cases at interfaces, twice the area moved the lowest segregation energy by 0.04 eV on average (8% of the mean size, and at most 0.11 eV), and the change in the work of separation by 0.07 eV on average (8% of the mean size, and at most 0.18 eV). Harder searches on other potentials found a form over 0.05 eV lower, in the bulk or at the interface, in none of 20 random cases, and on the faces in 4 of 20. None of those tests had a compound wire or SiO2. An added guest in a conducting compound has many forms. ", "lab_check": "Too few measurements could be compared to pass or fail our segregation energies at interfaces. Against the only one, a loosely measured enthalpy at Al's interface with Al₂O₃, r²SCAN bound the guest too weakly, by 57% of the measured size.", "clean_interface": {"method": "r²SCAN+rVV10", "surface_cells_of_wire_and_partner": [3, 16], "angle_between_their_shortest_lattice_vectors_deg": 30.0, "wire_strain_percent": 0, "partner_principal_strains_percent": [1.8, 1.8], "wire_thickness_A": 15.6, "partner_thickness_A": 7.0, "wire_atoms_in_a_full_layer": 12, "wire_atoms_added_at_the_interface": 0, "wires_outer_layers": [{"atoms": 12, "spacing_from_the_partners_first_layer_A": 3.65}], "pairs_across_the_interface": {"Al-C": {"shortest_A": 3.61}, "Sc-C": {"shortest_A": 3.73}}, "work_of_separation_J_m2": 0.34, "work_of_parting_one_layer_within_the_wire_J_m2": 2.62, "found_by": "learned potentials' searches over translations and the number of the wire's formula units, with the lowest forms relaxed in r²SCAN+rVV10. The orientation and termination were chosen, and the interface was kept sharp."}, "in_the_perfect_crystal": [{"form": "interstitial", "r²SCAN+rVV10": {"nearest_site_of_the_clean_cell_A": 1.69, "guest_to_neighbours_A": {"Al": [1.94, 1.94, 1.94], "Sc": [2.19]}, "guest_Voronoi_volume_A3": 11.7, "largest_move_of_the_host_A": 0.25, "guest_Bader_charge_e": -1.12}}, {"form": "interstitial", "r²SCAN+rVV10": {"nearest_site_of_the_clean_cell_A": 1.48, "guest_to_neighbours_A": {"Al": [1.82, 1.82], "Sc": [2.36, 2.36]}, "guest_Voronoi_volume_A3": 11.5, "largest_move_of_the_host_A": 0.35, "guest_Bader_charge_e": -1.1, "above_the_lowest_eV": 0.11}}], "at_the_interface": [{"form": "interstitial, 0.7 Å from the plane", "such_places_per_nm2": 3.47, "r²SCAN+rVV10": {"nearest_site_of_the_clean_cell_A": 1.63, "guest_to_neighbours_A": {"Al": [1.8], "Sc": [2.09]}, "guest_Voronoi_volume_A3": 16.1, "largest_move_of_the_host_A": 0.26, "guest_Bader_charge_e": -0.94, "segregation_energy_eV": -2.43}}, {"form": "interstitial, 0.7 Å from the plane", "such_places_per_nm2": 3.47, "r²SCAN+rVV10": {"nearest_site_of_the_clean_cell_A": 1.64, "guest_to_neighbours_A": {"Al": [1.8], "Sc": [2.09]}, "guest_Voronoi_volume_A3": 16.0, "largest_move_of_the_host_A": 0.25, "guest_Bader_charge_e": -0.94, "segregation_energy_eV": -2.42}}, {"form": "interstitial, 0.8 Å from the plane", "such_places_per_nm2": 3.47, "r²SCAN+rVV10": {"nearest_site_of_the_clean_cell_A": 1.84, "guest_to_neighbours_A": {"Al": [1.98, 2.0], "Sc": [2.16]}, "guest_Voronoi_volume_A3": 15.6, "largest_move_of_the_host_A": 0.16, "guest_Bader_charge_e": -0.99, "segregation_energy_eV": -2.41}}, {"form": "interstitial, 0.8 Å from the plane", "such_places_per_nm2": 3.47, "r²SCAN+rVV10": {"nearest_site_of_the_clean_cell_A": 1.8, "guest_to_neighbours_A": {"Al": [1.96, 2.03], "Sc": [2.15]}, "guest_Voronoi_volume_A3": 15.6, "largest_move_of_the_host_A": 0.17, "guest_Bader_charge_e": -0.99, "segregation_energy_eV": -2.41}}, {"form": "interstitial, 0.7 Å from the plane", "such_places_per_nm2": 3.47, "r²SCAN+rVV10": {"nearest_site_of_the_clean_cell_A": 1.67, "guest_to_neighbours_A": {"Al": [1.81], "Sc": [2.1]}, "guest_Voronoi_volume_A3": 16.4, "largest_move_of_the_host_A": 0.3, "guest_Bader_charge_e": -0.94, "segregation_energy_eV": -2.4}}, {"form": "interstitial, 0.8 Å from the plane", "such_places_per_nm2": 3.47, "r²SCAN+rVV10": {"nearest_site_of_the_clean_cell_A": 1.8, "guest_to_neighbours_A": {"Al": [1.96, 2.03], "Sc": [2.15]}, "guest_Voronoi_volume_A3": 15.7, "largest_move_of_the_host_A": 0.16, "guest_Bader_charge_e": -0.99, "segregation_energy_eV": -2.4}}], "lowest_form": {"segregation_energy_eV": {"r²SCAN+rVV10": -2.43, "rev-vdW-DF2": -2.18, "RPBE+D4": -2.47}, "agreement": "The methods agree on the sign. In r²SCAN+rVV10, rev-vdW-DF2 and RPBE+D4 the interface binds the guest. They span 0.29 eV, or 12% of the largest."}, "cohesion": {"method": "The cell is parted between its two materials by 13 Å of vacuum, with a dipole correction, and relaxed. The change in the work of separation is the guest's energy on the faces less that in its lowest form at the interface (Rice and Wang's measure), so a positive one strengthens it and a negative one embrittles it. This is ideal brittle parting, with no plasticity, and it matters only as far as the guest gathers there. r²SCAN+rVV10 relaxed 5 of the potential's forms on the faces. The two materials stay joined at the cell's second interface.", "lab_check": "This sort missed its lab check, of the sign of a guest's effect on adhesion. With the guest in the lowest form that counted on either face, r²SCAN (in some cases r²SCAN+rVV10) had the right sign in 12 of 13 cases where it lowers a measured adhesion, and in 6 of 11 where it raises one (3 of 11 before we found values on oxides' faces unsound, and stopped counting them). With the guest kept on the wire's face those were 9 of 13 and 9 of 11. Most of the measurements are loose, and a bare face can be far more reactive than a real one.", "with_the_guest_on_the_face_of_the_wire": {"form": "added, 1.3 Å beyond the outermost plane of the face of Al3Sc", "r²SCAN+rVV10": {"guest_to_neighbours_A": {"Al": [1.81], "Sc": [2.11]}, "largest_move_of_the_host_A": 0.26, "guest_Bader_charge_e": -0.92, "change_in_work_function_eV": -0.01, "segregation_energy_eV": -2.52}, "change_in_work_of_separation_eV_per_guest": {"r²SCAN+rVV10": -0.1, "rev-vdW-DF2": -0.14, "RPBE+D4": -0.2}, "at_this_coverage": {"r²SCAN+rVV10": {"J_m2": -0.02, "percent_of_the_clean_work": -5.4}}, "agreement": "The methods agree on the sign. In r²SCAN+rVV10, rev-vdW-DF2 and RPBE+D4 it lowers the work of separation of the interface. They span 0.10 eV, or 50% of the largest."}, "with_the_guest_on_the_face_of_the_other_material": {"form": "added, 1.9 Å beyond the outermost plane of the face of C", "r²SCAN+rVV10": {"guest_to_neighbours_A": {"C": [1.51]}, "largest_move_of_the_host_A": 0.39, "guest_Bader_charge_e": -0.6, "change_in_work_function_eV": 1.14, "segregation_energy_eV": 1.39}, "change_in_work_of_separation_eV_per_guest": {"r²SCAN+rVV10": 3.81, "rev-vdW-DF2": 3.52, "RPBE+D4": 3.5}, "at_this_coverage": {"r²SCAN+rVV10": {"J_m2": 0.71, "percent_of_the_clean_work": 207.5}}, "agreement": "The methods agree on the sign. In r²SCAN+rVV10, rev-vdW-DF2 and RPBE+D4 it raises the work of this parting, which isn't the easiest. They span 0.31 eV, or 8% of the largest."}}, "structure": {"about": "The lowest form at the interface, relaxed in r²SCAN+rVV10, in Å, from the guest outwards. The interface is normal to z.", "cell": [[8.655, 4.997, 0.0], [-8.655, 4.997, 0.0], [0.0, 0.0, 22.606]], "atoms": "F 0.00 0.00 0.00; Al -0.36 1.30 -1.20; Sc 1.07 -1.31 -1.22; C -1.05 -0.07 2.55; Al -1.91 -1.52 -1.33; C -0.33 1.18 2.55; C -0.33 -1.32 2.54; C 1.11 1.18 2.54; C 1.11 -1.32 2.53; C 1.83 -0.07 2.52; Al 2.63 1.21 -1.26; C -2.49 -0.07 2.53; Al -3.25 1.18 -1.17; C -1.05 2.43 2.54; Al 1.10 0.36 -3.55; C -1.05 -2.57 2.53; Al 1.09 3.61 -1.14; C 1.83 2.43 2.52; Al -0.37 -3.84 -1.14; C 1.83 -2.57 2.51; Sc -1.79 0.31 -3.63; C 3.28 -0.07 2.51; Al -0.36 -2.20 -3.59; C -3.22 1.18 2.52; C -3.22 -1.32 2.51; Sc -1.80 3.67 -1.32; C -2.50 2.43 2.53; Al 3.97 -1.36 -1.15; C -2.50 -2.57 2.52; C -0.33 3.68 2.53; C -0.33 -3.82 2.52; C 1.11 3.68 2.52; Al -0.35 2.83 -3.64; C 1.11 -3.82 2.52; C 3.27 2.43 2.50; C 3.28 -2.57 2.51; C 4.00 1.18 2.51; C 4.00 -1.32 2.51; Al 2.55 -2.19 -3.58; Sc -4.68 -1.33 -1.31; Al 2.53 2.80 -3.61; Al -3.25 -2.20 -3.65; C -4.66 1.18 2.51; C -4.66 -1.32 2.49; Sc 3.99 0.30 -3.70; Al -3.26 2.80 -3.60; Al 5.41 1.13 -1.14; C 0.37 -0.12 5.84; Al -4.68 0.35 -3.59; C -1.08 -0.12 5.83; C -5.38 -0.07 2.50; Al -0.35 -0.53 -5.97; C 1.09 1.13 5.84; C 1.09 -1.37 5.84; C 5.44 1.18 2.51; C 5.44 -1.32 2.52; C -1.80 1.13 5.84; C -1.80 -1.37 5.83; Al -6.10 1.17 -1.13; C 0.37 2.38 5.84; Sc 1.09 1.97 -5.97; C -1.08 2.38 5.84; C 0.37 -2.62 5.84; C 2.53 1.13 5.83; C -1.08 -2.62 5.84; C 2.53 -1.37 5.84; Al 2.53 -0.53 -5.99; Al -1.80 1.97 -5.99; C 6.16 -0.07 2.52; C 3.25 -0.12 5.83; C -3.24 1.13 5.83; Al 1.09 -3.03 -5.98; C -3.24 -1.37 5.82; Al -3.24 -0.52 -5.98; Sc -1.79 -3.02 -5.99; C 1.09 3.63 5.83; C -3.96 -0.12 5.82; C 3.25 2.38 5.82; C 1.09 -3.87 5.83; C -1.80 3.63 5.84; C 3.25 -2.62 5.84; C -1.80 -3.87 5.84; C -6.82 -0.07 2.51; C -3.96 2.38 5.84; Al 3.97 1.97 -6.01; Al -0.35 4.47 -5.99; C 4.69 -0.12 5.84; C -3.96 -2.62 5.82; Al 6.86 0.37 -3.59; Sc -4.68 1.98 -5.97; C -5.40 -0.12 5.82; C 7.60 -0.07 2.52; C 5.41 1.13 5.83; C 5.42 -1.37 5.84; Al 5.43 -0.53 -6.00; Sc -7.56 0.30 -3.64; Al -0.35 1.14 -8.34; Sc 1.08 -1.36 -8.34; C -6.13 1.13 5.83; C -6.12 -1.37 5.82; Al -6.12 -0.52 -5.98; Al -1.80 -1.36 -8.34; Al 2.53 1.14 -8.35; Al -3.24 1.14 -8.34; Al 1.09 3.64 -8.34; Al -0.36 -3.86 -8.35; Sc -1.80 3.64 -8.35; Al 3.97 -1.36 -8.34; Al -0.33 -0.55 9.44; C 7.58 -0.12 5.84; Sc -4.68 -1.36 -8.34; Al 2.51 -0.55 9.44; Al -1.80 1.99 9.44; Sc 1.09 1.96 9.58; Al 1.08 -3.01 9.44; Al -3.27 -0.55 9.45; Al 5.42 1.14 -8.35; C -8.29 -0.12 5.84; Sc -1.80 -3.04 9.58; Al -6.12 1.14 -8.34; Al 3.97 1.99 9.45; Al -0.38 4.45 9.44; Al 1.09 0.27 -10.73; Sc -1.80 0.30 -10.67; Sc -4.68 1.96 9.58; Al 5.44 -0.55 9.44; Al -0.33 -2.18 -10.73; Al -0.37 2.81 -10.73; Al 2.51 -2.19 -10.73; Al -6.10 -0.55 9.45; Al 2.55 2.81 -10.73; Sc 3.97 0.30 -10.68; Al -3.26 -2.18 -10.73; Al -3.22 2.81 -10.73; Al -4.68 0.27 -10.73; Al 6.86 0.27 -10.73; Sc -7.57 0.30 -10.67"}, "run_times": ["r²SCAN+rVV10 stresses of the perfect crystal, for its lattice, in the DFT code (4 atoms): 7 s on 16 vCPUs (AMD EPYC).", "relaxations with the learned potential PET-MAD, which propose the guest's sites, 4 runs (108 to 136 atoms): 129 to 401 s each on 16 vCPUs (AMD EPYC, Intel Xeon).", "r²SCAN+rVV10 relaxation, 26 runs (108 to 137 atoms): 88 to 2,490 s each on 8 vCPUs (AMD EPYC, Intel Xeon).", "r²SCAN+rVV10 single point, with a search for lower electronic states, in the DFT code, 3 runs (108 to 109 atoms): 353 to 462 s each on 8 vCPUs (AMD EPYC, Intel Xeon).", "rev-vdW-DF2 stresses of the perfect crystal, for its lattice, in the DFT code (4 atoms): 7 s on 16 vCPUs (AMD EPYC).", "rev-vdW-DF2 single point, with a search for lower electronic states, in the DFT code, 2 runs (108 to 109 atoms): 343 to 512 s each on 8 vCPUs (Intel Xeon).", "RPBE+D4 stresses of the perfect crystal, for its lattice, in the DFT code (4 atoms): 8 s on 16 vCPUs (AMD EPYC).", "RPBE+D4 single point, with a search for lower electronic states, in the DFT code, 2 runs (108 to 109 atoms): 110 to 249 s each on 8 vCPUs (Intel Xeon).", "r²SCAN+rVV10 single point, with a search for lower electronic states, in the DFT code (136 atoms): 370 s on 16 vCPUs (Intel Xeon).", "r²SCAN+rVV10 single point, with a search for lower electronic states, in the DFT code, 9 runs (136 to 137 atoms): 30 to 73 s each on one H100.", "rev-vdW-DF2 single point, with a search for lower electronic states, in the DFT code, 5 runs (136 to 137 atoms): 19 to 33 s each on one H100.", "RPBE+D4 single point, with a search for lower electronic states, in the DFT code, 5 runs (136 to 137 atoms): 17 to 25 s each on one H100."]}